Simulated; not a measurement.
{"formula": "CsSmGeSe4", "space_group": "P2_12_12_1", "property": "relaxed structure and ground state", "method": {"name": "vdW-DF-cx", "program": "VASP 6.6.1", "in_general": "The crystal is relaxed with density functional theory in VASP, a plane-wave PAW code, using vdW-DF-cx, a nonlocal van der Waals functional, with spin. DFT starts from a learned potential's guess (PET-MAD or PET-OMat) where that lies near the starting structure, and from the starting structure too where the guess goes far. A few collinear magnetic orders are tried wherever a moment survives, and the relaxation keeps the starting symmetry unless such an order lowers it. All this is at 0 K, for perfectly ordered crystals, without zero-point energy, spin–orbit coupling or a Hubbard U. VASP gives the energies, forces and stresses, and our own optimiser moves the atoms and the cell, with the stress corrected for the finite cutoff.", "caveats": ["Sm's empty 4f level may really lie below the conduction band, and narrow the gap.", "Holding 4f in the core can leave false steps in formation energy against La and Lu, which keep it in the valence. We haven't measured them in vdW-DF-cx. A frozen 4f shell overstates the lanthanides' contraction. In our r²SCAN tests against measured cells, insulators' volumes were typically 2% too large with Pr or Nd and 1 to 2% too small with Dy to Tm, against 0.5% too large with Y, La or Lu.", "Our PAW files hold the 4f electrons of Sm in the core, as those of a trivalent ion, so its 4f moments and levels are left out unless a method treats that shell by name."]}, "notes": ["Sm is calculated as trivalent, with its 4f electrons held in the core, so their moment and levels are left out."], "structure": {"cell": {"a": 6.666, "b": 7.048, "c": 18.238}, "sites": [["Cs", "4a", 0.0057, 0.0083, 0.0303], ["Sm", "4a", 0.2049, 0.5151, 0.7269], ["Ge", "4a", 0.2111, 0.0192, 0.3361], ["Se", "4a", 0.0498, 0.7353, 0.8572], ["Se", "4a", 0.0679, 0.5156, 0.0862], ["Se", "4a", 0.0932, 0.2601, 0.8507], ["Se", "4a", 0.1036, 0.0847, 0.2152]], "relaxed_in": "vdW-DF-cx", "starting_structure": "a measured one from the Crystallography Open Database", "before_relaxation": {"space_group": "P2_12_12_1", "cell": {"a": 6.707, "b": 7.067, "c": 18.334}, "sites": [["Cs", "4a", 0.007, 0.0073, 0.0307], ["Sm", "4a", 0.2068, 0.5184, 0.7265], ["Ge", "4a", 0.2108, 0.0177, 0.3356], ["Se", "4a", 0.0556, 0.7395, 0.8564], ["Se", "4a", 0.0641, 0.5145, 0.0879], ["Se", "4a", 0.0958, 0.2576, 0.8492], ["Se", "4a", 0.1034, 0.0794, 0.2161]]}}, "values": {"volume_Å3_per_atom": 30.6, "density_g_per_cm3": 5.21, "formation_energy_eV_per_atom": -1.181, "band_gap_eV": 1.55, "least_direct_gap_eV": 1.62, "magnetic_order_without_4f_moments": "none"}, "measured": ["Measured at 298 K: a = 6.707 Å, b = 7.067 Å and c = 18.334 Å (Martin and Dorhout, Inorganic Chemistry, 2003; COD 4310304). The relaxed volume is 1.4% smaller. In the measured cell, the relaxed fractional coordinates put every atom within 0.06 Å of its measured place."], "notes_on_the_results": {"notes": ["Relaxed CsSmGeSe₄: space group P2_12_12_1, 28 atoms in the primitive cell, 30.60 Å³ per atom, 5.21 g/cm³", "Neighbours: Cs has 10 Se at 3.48 to 4.51 Å and 3 Ge (1 at 4.02, 1 at 4.46 and 1 at 4.58 Å) [1 more Se at 4.77 Å]. Sm has 7 Se at 2.95 to 3.10 Å. Ge has 4 Se (1 at 2.34, 1 at 2.37 and 2 at 2.38 Å) [GeSe₄ tetrahedron, angles 102 to 116°]. Se1 has 1 Ge at 2.38 Å, 2 Sm at 3.02 Å and 3 Cs (1 at 3.71, 1 at 4.05 and 1 at 4.51 Å). Se2 has 1 Ge at 2.34 Å, 1 Sm at 2.99 Å and 4 Cs (3 at 3.61 to 3.74 and 1 at 4.31 Å). Se3 has 1 Ge at 2.38 Å, 2 Sm at 2.98 and 2.99 Å and 2 Cs at 3.77 and 3.86 Å. Se4 has 1 Ge at 2.37 Å, 2 Sm at 2.95 and 3.10 Å and 1 Cs at 3.48 Å. The shortest Sm–Ge distance is 3.50 Å.", "DFT ends in this structure both from the starting structure and from a learned potential's guess.", "Formation energy: −1.181 eV per atom, from bcc Cs (space group Im-3m), rhombohedral Sm (space group R-3m), Ge (space group Fd-3m) and trigonal Se (space group P3_121).", "Holding 4f in the core can leave false steps in formation energy against La and Lu, which keep it in the valence. We haven't measured them in vdW-DF-cx. A frozen 4f shell overstates the lanthanides' contraction. In our r²SCAN tests against measured cells, insulators' volumes were typically 2% too large with Pr or Nd and 1 to 2% too small with Dy to Tm, against 0.5% too large with Y, La or Lu. Sm's empty 4f level may really lie below the conduction band, and narrow the gap.", "Magnetism: no moments survive from a start with parallel spins. Sm's 4f moment is left out, since its 4f electrons are held in the core.", "Band gap (vdW-DF-cx): 1.55 eV, indirect, from Γ to the zone-boundary point k = (0.5, 0, 0). The least direct gap is 1.62 eV, at Γ. Here k is in the reciprocal axes of the conventional cell."]}, "run_times": {"this_calculation": ["The learned potential PET-OMat, first guess at the structure, which DFT may not use (28 atoms): 8 s on 4 vCPUs (AMD EPYC).", "VASP, vdW-DF-cx single point, 3 runs (28 atoms): from 2.0 min (9 k-points, spin-polarised, light settings) to 2.8 min (36 k-points) on 32 vCPUs, summing to 6.9 min.", "The learned potential PET-OMat, finite-difference Hessian to precondition DFT's relaxation, 2 runs (28 atoms): 14 to 15 s each on 4 vCPUs (AMD EPYC).", "VASP, vdW-DF-cx relaxation, 2 runs (28 atoms, 9 k-points): 4.0 min (3 steps) and 7.6 min (5 steps) on 32 vCPUs (Intel Xeon).", "VASP, vdW-DF-cx single point with band energies (28 atoms, 12 k-points, bands at 41 k-points): 7.5 min on 32 vCPUs (AMD EPYC).", "Together these used 14 vCPU-hours."]}}